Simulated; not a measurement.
{"formula": "HoHSe", "space_group": "P-6m2", "property": "Bader charges", "method": {"name": "r²SCAN, with Bader's analysis of the density", "program": "our DFT code", "known_error": "In our tests on ten compounds of lanthanides with 4f in the core, our DFT code's charge on the lanthanide was 0.03 to 0.08 e higher than VASP's, and no other element's differed by more."}, "notes": ["A Bader charge is not an oxidation state: in a salt it's usually smaller, and in an alloy it also counts how the atoms share the space.", "Our own script averages the atoms' charges, and gives any maximum of the density on a bond between two like atoms of a non-metal or metalloid to those atoms.", "The remaining notes are on the crystal's structure and ground state.", "Ho is calculated as trivalent, with its 4f electrons held in the core, so their moment and levels are left out. Its PAW file is pslibrary's, regenerated with an added f projector that was set by agreement with VASP.", "The gap in r²SCAN is usually too narrow, but the 4f levels that are left out, above all Pr's and Tb's, can really lie inside a wide gap, and make the real one narrower still."], "caution": "The crystal's structure or ground state is in some doubt; see the notes after the results.", "structure": {"cell": {"a": 3.803, "c": 3.885}, "sites": [["Ho", "1a", 0, 0, 0], ["H", "1c", "1/3", "2/3", 0], ["Se", "1f", "2/3", "1/3", 0.5]], "relaxed_in": "r²SCAN", "starting_structure": "a calculated one from the Materials Project"}, "values": {"mean_charges_e": {"Ho": 1.85, "H": -0.62, "Se": -1.23}, "mean_basin_volumes_Å3": {"Ho": 14.6, "H": 7.3, "Se": 26.8}}, "ground_state": {"method": "r²SCAN", "program": "our DFT code", "energy_above_hull_meV_per_atom": 0, "magnetic_order_without_4f_moments": "none"}, "notes_on_the_results": {"notes": ["The remaining notes are on the crystal's structure and ground state.", "Learned potentials relaxed some other structures of this formula and put them higher, and DFT didn't calculate them, so one may still be lower."]}, "run_times": {"this_property": ["Our DFT code, r²SCAN single point with Bader charges (3 atoms, 10×10×10 k-mesh): 5 s on 4 vCPUs (AMD EPYC)."]}}